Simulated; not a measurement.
{"material": "amorphous Sb₃₈As₁₅Se₄₇", "family": "selector and phase-change alloys", "design": {"base": "Se", "second": "As", "second_percent": 15, "third": "Sb", "third_percent": 38, "fourth": null, "fourth_percent": 0}, "nominal_atomic_percent": {"As": 15.0, "Sb": 38.0, "Se": 47.0}, "method": "One cell of this glass, which learned potentials quenched from the melt and DFT then relaxed. One cell's values scatter about the glass's. The melts were cooled under a load, which was chosen to bring six trial glasses near their measured densities. So fast a quench leaves more disorder than a real glass has, and the composition may really crystallise or unmix. VASP then calculated the cells in r²SCAN+rVV10 at one k-point, without spin. A cell counts as relaxed if no force is over 0.15 eV/Å. A learned potential proposes how the ions follow a strain or a field, and directions in which it slides are pinned. That can leave one cell's modulus a fifth too high. The moduli are Voigt's averages, an upper bound. Neighbours are counted within 0.4 Å of the sum of their covalent radii but not across four-membered rings, and their means are over the atoms. The mean bond length averages each kind of bond's median. The formation energy is from the elements' crystals and molecules, whose runs had their own cutoff and k-meshes, with no correction. The electrons' responses are plain r²SCAN's. The spectrum is of independent electrons on a finer mesh, with the empty bands raised by HSE06's shift. Tauc's line is fitted where α is 100,000 to 400,000 per cm. The index is at 1550 nm, from that spectrum alone. The index leaves out the defects' absorption, below the Tauc gap or under 0.25 eV in r²SCAN. A nearly gapless cell's index can be a fifth from the others'.", "check_against_measurements": {"summary": "Against measurements on chalcogenide films and glasses, this method's mean error, and its root-mean-square error in a change, were: density 3% low and 4% (32 cases, and 1 with no value); Young's modulus 14% low and 20% (32 cases); index 7% high and 11% (18 cases); dielectric constant κ 4% high and 24% (8 cases, and 2 with no value); Tauc gap 22% low and 29% (27 cases). Over amorphous materials of all sorts, they were 1% high and 2% for 50 bond lengths, and 1% high and 13% for 53 coordination numbers. Between like materials the Tauc gap did no better than predicting no change. There were too few cases to judge dielectric constant κ. No formation energy or thermal conductivity was compared.", "properties": {"density": {"bar": "met", "least_change_taken_as_resolved": "10%"}, "Young's modulus": {"bar": "missed, with an error in a change of 20%, against a bar of 13% and 44% for predicting no change", "least_change_taken_as_resolved": "22%"}, "refractive index": {"bar": "missed, with an error in a change of 11%, against a bar of 3.5% and 22% for predicting no change", "least_change_taken_as_resolved": "13%"}, "mean bond length": {"bar": "missed, with an error in a change of 2.7% among films, against a bar of 2% and 22% for predicting no change", "least_change_taken_as_resolved": "4%"}, "mean coordination number": {"bar": "missed, with an error in a change of 13% (15% among films), against a bar of 10% and 69% for predicting no change", "least_change_taken_as_resolved": "17%"}}, "failed": {"Tauc gap, between like materials": "an error in a change of 29%, against a bar of 9% and 24% for predicting no change"}}, "atoms_in_the_cell": {"As": 15, "Sb": 37, "Se": 46}, "density_g_per_cm3": 5.213, "youngs_modulus_gpa": 20.21, "mean_coordination": 2.633, "mean_bond_length_angstrom": 2.635, "formation_energy_ev_per_atom": -0.111, "static_dielectric_constant": 26.655, "refractive_index": 3.573, "tauc_gap_ev": 1.189, "bulk_modulus_gpa": 15.861, "shear_modulus_gpa": 7.848, "electronic_dielectric_constant": 11.944, "hse06_gap_between_levels_at_gamma_ev": 0.862, "failures": [], "structure_from_the_learned_potential": {"cubic_cell_side_angstrom": 14.153, "positions_angstrom": {"As": [[0.103, 7.549, 6.381], [13.095, 9.272, 13.951], [11.965, 10.539, 6.155], [9.097, 3.479, 4.947], [2.417, 7.769, 14.01], [8.78, 0.131, 2.543], [0.107, 12.282, 1.431], [3.344, 4.547, 13.239], [2.703, 9.84, 1.088], [0.33, 9.854, 1.734], [3.042, 9.538, 5.492], [2.866, 11.429, 13.424], [8.044, 2.446, 2.952], [12.91, 8.996, 7.856], [10.936, 0.211, 1.277]], "Sb": [[5.191, 3.193, 11.917], [8.006, 0.985, 6.84], [0.023, 13.464, 9.917], [9.226, 9.561, 12.071], [11.878, 6.334, 4.996], [6.945, 11.534, 1.501], [13.808, 5.801, 8.367], [5.408, 11.048, 12.003], [0.998, 12.643, 6.508], [3.799, 13.526, 0.676], [0.724, 0.785, 12.339], [4.559, 3.833, 2.313], [3.787, 12.79, 10.104], [7.951, 3.906, 0.39], [3.884, 7.912, 3.386], [8.591, 2.966, 10.38], [9.488, 8.624, 1.987], [0.296, 12.072, 12.955], [0.509, 8.229, 12.096], [12.469, 2.085, 2.495], [0.025, 3.143, 5.478], [9.921, 13.561, 4.861], [2.071, 2.356, 8.784], [6.137, 6.526, 9.641], [4.903, 6.767, 13.383], [12.65, 6.794, 0.716], [11.379, 2.304, 12.765], [11.726, 12.128, 2.475], [9.409, 10.232, 6.884], [1.779, 0.374, 3.19], [2.306, 5.525, 11.002], [6.245, 0.113, 9.776], [6.493, 6.357, 5.407], [10.292, 12.291, 9.568], [9.884, 6.737, 8.766], [2.342, 8.312, 7.807], [4.954, 11.427, 6.173]], "Se": [[10.793, 4.191, 11.027], [7.114, 5.117, 12.179], [13.858, 5.032, 3.751], [8.938, 1.494, 12.808], [4.455, 10.624, 8.6], [3.312, 0.755, 12.156], [8.177, 4.881, 8.245], [6.339, 8.595, 4.093], [0.699, 10.149, 8.688], [10.968, 2.059, 5.147], [8.095, 11.853, 11.517], [5.854, 2.295, 0.348], [5.897, 2.214, 3.961], [10.122, 10.881, 0.719], [4.163, 4.441, 9.495], [3.44, 13.536, 6.072], [6.099, 13.149, 13.572], [6.529, 9.385, 0.179], [13.802, 13.928, 4.568], [1.103, 10.628, 4.758], [8.55, 11.155, 4.64], [9.877, 5.319, 3.586], [9.404, 7.673, 6.332], [8.09, 8.502, 9.828], [6.415, 5.592, 1.886], [11.829, 8.465, 3.172], [5.602, 7.78, 7.372], [9.832, 1.283, 8.626], [13.381, 6.025, 12.373], [0.677, 3.455, 10.648], [7.148, 12.843, 7.773], [10.012, 6.992, 0.022], [12.015, 12.563, 7.419], [2.438, 2.434, 4.659], [11.86, 4.543, 7.27], [4.339, 8.044, 11.083], [11.335, 10.074, 10.593], [3.983, 5.651, 4.706], [4.695, 12.022, 2.727], [11.853, 13.779, 11.071], [14.002, 1.146, 8.052], [0.687, 1.733, 1.252], [1.513, 6.518, 1.599], [1.635, 4.478, 7.161], [11.355, 3.758, 0.832], [5.789, 2.034, 8.108]]}}, "structure_relaxed_by_dft": {"cubic_cell_side_angstrom": 14.342, "positions_angstrom": {"As": [[0.162, 7.759, 6.606], [13.037, 9.21, 14.148], [12.324, 10.648, 6.424], [9.525, 3.241, 5.146], [2.238, 7.971, 14.001], [8.799, 0.122, 2.666], [14.303, 12.455, 1.243], [3.364, 4.704, 13.51], [2.494, 9.971, 0.993], [0.124, 10.034, 1.653], [3.21, 9.737, 5.535], [2.766, 11.586, 13.542], [8.336, 2.514, 3.05], [13.38, 9.271, 8.233], [10.918, 0.163, 1.356]], "Sb": [[5.336, 3.295, 12.383], [7.861, 1.193, 7.157], [0.0, 13.642, 9.87], [9.256, 9.579, 11.962], [12.123, 6.435, 5.104], [6.965, 11.728, 1.581], [14.03, 5.82, 8.438], [5.443, 11.111, 12.296], [0.961, 12.731, 6.433], [3.761, 13.654, 0.633], [0.797, 0.636, 12.35], [4.926, 3.844, 2.223], [3.947, 12.747, 10.258], [8.377, 4.759, 0.441], [4.222, 8.269, 3.425], [8.652, 2.876, 10.674], [9.52, 8.736, 2.105], [0.214, 12.154, 12.961], [0.212, 8.325, 12.191], [12.468, 2.134, 2.458], [0.059, 3.189, 5.438], [9.512, 13.785, 5.168], [2.004, 2.396, 8.918], [6.173, 6.508, 9.784], [4.822, 7.007, 13.568], [13.0, 6.741, 0.846], [11.673, 2.469, 12.692], [11.889, 12.265, 2.433], [9.699, 10.252, 6.918], [1.704, 0.411, 3.107], [2.323, 5.575, 11.193], [6.342, 14.333, 10.086], [6.502, 6.354, 5.531], [10.367, 12.705, 9.727], [9.908, 6.728, 8.746], [2.539, 8.477, 7.88], [5.025, 11.697, 6.245]], "Se": [[10.682, 4.42, 11.248], [7.103, 5.375, 12.479], [14.228, 5.264, 3.936], [9.349, 1.333, 12.753], [4.776, 10.732, 8.661], [3.397, 0.656, 12.336], [8.178, 4.911, 8.375], [6.61, 8.712, 4.375], [1.1, 10.494, 8.723], [11.204, 1.542, 5.432], [8.009, 11.809, 11.557], [6.182, 2.395, 0.428], [6.186, 2.44, 4.108], [10.22, 10.976, 0.82], [4.162, 4.486, 9.726], [3.397, 13.714, 6.305], [6.108, 13.267, 13.802], [6.816, 9.482, 0.421], [13.972, 14.116, 4.522], [1.273, 10.778, 4.697], [9.25, 11.14, 4.503], [10.367, 4.992, 3.726], [9.483, 7.743, 6.288], [8.14, 8.546, 9.768], [6.602, 5.858, 2.029], [11.956, 8.419, 3.153], [5.633, 7.748, 7.521], [9.902, 1.517, 8.758], [13.513, 6.012, 12.602], [0.679, 3.532, 10.81], [7.3, 13.099, 7.988], [9.891, 6.979, 0.122], [11.906, 12.802, 7.45], [2.421, 2.483, 4.528], [12.067, 4.585, 7.341], [4.391, 8.123, 11.205], [11.321, 10.362, 10.545], [4.013, 5.964, 4.621], [4.619, 12.063, 2.699], [12.116, 14.036, 11.155], [14.094, 1.255, 8.152], [0.414, 1.691, 1.236], [1.354, 6.699, 1.44], [1.648, 4.468, 7.21], [11.583, 3.762, 0.62], [5.763, 2.001, 8.478]]}}, "run_times": ["melt and quench on a learned NEP in LAMMPS, and an anneal on PET-MAD-S 1.6, 6 runs (98 to 102 atoms): 772 to 1,103 s each on 4 vCPUs (AMD EPYC, Intel Xeon).", "r²SCAN+rVV10 relaxation in VASP, 6 runs (98 to 102 atoms): 483 to 1,266 s each on 16 vCPUs (AMD EPYC, Intel Xeon).", "r²SCAN response to a field in VASP, 4 runs (98 to 102 atoms): 2,138 to 6,138 s each on 16 vCPUs (AMD EPYC).", "r²SCAN+rVV10 force constants in VASP, 4 runs (98 to 102 atoms): 521 to 818 s each on 16 vCPUs (AMD EPYC).", "r²SCAN+rVV10 elastic constants in VASP, 6 runs (98 to 102 atoms): 775 to 1,458 s each on 16 vCPUs (AMD EPYC).", "HSE06 levels in VASP, 4 runs (98 to 102 atoms): 206 to 224 s each on 16 vCPUs (AMD EPYC).", "r²SCAN optical spectrum in VASP, 4 runs (98 to 102 atoms): 557 to 622 s each on 16 vCPUs (AMD EPYC)."]}